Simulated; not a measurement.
{"material": "amorphous Al₆₇Hf₁₇La₁₆ oxynitride with 42% N", "family": "amorphous high-κ oxides", "design": {"base": "Al", "second": "La", "second_percent": 16, "third": "Hf", "third_percent": 17, "fourth": null, "fourth_percent": 0, "nitrogen": 42}, "nominal_atomic_percent": {"Al": 29.01, "Hf": 7.36, "La": 6.93, "N": 23.82, "O": 32.89}, "method": "The learned potential PET-MAD-S 1.6 cooled 6 melts of about 99 atoms (starting temperature 3500 to 3800 K) at 77 to 83 K/ps, with its pressure corrected to DFT's, to 45% of their starting temperature, and then to 300 K in a few ps. r²SCAN+rVV10 then relaxed each glass's atoms and volume at 0 K. Springs kept the hot anions from pairing. So fast a quench leaves more disorder than a real glass has, and the composition may really crystallise or unmix. VASP then calculated the cells in r²SCAN+rVV10 at one k-point, without spin. A learned potential proposes how the ions follow a strain or a field, and directions in which it slides are pinned. That can leave one cell's modulus a fifth too high. The moduli are Voigt's averages, an upper bound. Neighbours are counted within 1.32 times the cation's usual distance to its three nearest anions, and their means are over the cations. The mean bond length averages each kind of bond's median. The formation energy is from the elements' crystals and molecules, with no correction. The electrons' responses are plain r²SCAN's. The spectrum is of independent electrons on a finer mesh, with the empty bands raised by HSE06's shift. Tauc's line is fitted where α is 30,000 to 200,000 per cm, and no gap is given where it ends well below the cells' lowest transitions. The index is at 633 nm, from ε∞ in a finite field, with that spectrum's dispersion.", "check_against_measurements": {"summary": "Against measurements on dense films and bulk glasses of oxides and oxynitrides, this method's mean error, and its root-mean-square error in a change, were: density 1% low and 5% (45 cases); Young's modulus 18% low and 21% (29 cases); index 1% high and 3% (34 cases); dielectric constant κ 3% low and 37% (76 cases); Tauc gap 13% low and 23% (31 cases, and 1 with no value). Over amorphous materials of all sorts, they were 1% high and 2% for 50 bond lengths, and 1% high and 13% for 53 coordination numbers. No formation energy or thermal conductivity was compared.", "properties": {"density": {"bar": "met", "least_change_taken_as_resolved": "12%"}, "Young's modulus": {"bar": "missed, with an error in a change of 21% (23% among films), against a bar of 11% and 64% for predicting no change", "least_change_taken_as_resolved": "26%"}, "refractive index": {"bar": "missed, with an error in a change of 4.1% among films, against a bar of 3.5% and 19% for predicting no change", "least_change_taken_as_resolved": "7%"}, "dielectric constant κ": {"bar": "missed, with an error in a change of 37% (45% among films), against a bar of 15% and 90% for predicting no change", "least_change_taken_as_resolved": "57%"}, "Tauc gap": {"bar": "missed, with an error in a change of 23%, against a bar of 9% and 39% for predicting no change", "least_change_taken_as_resolved": "26%"}, "mean bond length": {"bar": "missed, with an error in a change of 2.7% among films, against a bar of 2% and 22% for predicting no change", "least_change_taken_as_resolved": "4%"}, "mean coordination number": {"bar": "missed, with an error in a change of 13% (15% among films), against a bar of 10% and 69% for predicting no change", "least_change_taken_as_resolved": "17%"}}}, "density_g_per_cm3": {"mean": 5.134, "standard_error": 0.054, "cells": 6}, "youngs_modulus_gpa": {"mean": 143.831, "standard_error": 5.869, "cells": 6}, "refractive_index": {"mean": 2.054, "standard_error": 0.011, "cells": 4}, "static_dielectric_constant": {"mean": 15.019, "standard_error": 0.451, "cells": 4}, "tauc_gap_ev": {"mean": 3.97, "standard_error": 0.051, "cells": 4}, "mean_coordination": {"mean": 4.806, "standard_error": 0.048, "cells": 6}, "mean_bond_length_angstrom": {"mean": 2.054, "standard_error": 0.007, "cells": 6}, "formation_energy_ev_per_atom": {"mean": -2.535, "standard_error": 0.009, "cells": 6}, "neighbours": {"Al": {"N": {"number": 1.931, "median_distance_angstrom": 1.865}, "O": {"number": 2.202, "median_distance_angstrom": 1.802}}, "Hf": {"N": {"number": 3.318, "median_distance_angstrom": 2.139}, "O": {"number": 2.25, "median_distance_angstrom": 2.124}}, "La": {"N": {"number": 2.073, "median_distance_angstrom": 2.662}, "O": {"number": 4.756, "median_distance_angstrom": 2.507}}, "N": {"Al": {"number": 2.352, "median_distance_angstrom": 1.865}, "Hf": {"number": 1.028, "median_distance_angstrom": 2.139}, "La": {"number": 0.599, "median_distance_angstrom": 2.662}}, "O": {"Al": {"number": 1.944, "median_distance_angstrom": 1.802}, "Hf": {"number": 0.505, "median_distance_angstrom": 2.124}, "La": {"number": 0.995, "median_distance_angstrom": 2.507}}}, "spectrum": {"note": "Near and below the gap it includes the defect states that so fast a quench leaves.", "photon_energy_ev": [3.0, 3.5, 4.0, 4.5, 5.0, 5.5, 6.0, 6.5, 7.0], "epsilon_2": [0.0, 0.0, 0.046, 0.318, 1.004, 1.816, 2.59, 3.061, 3.531]}, "notes_on_the_results": {"remarks": ["HSE06's highest filled and lowest empty levels at Γ, which may be a defect's, lie 3.79, 3.63, 3.58, 3.90 eV apart in the cells. It puts the six levels on each side of the gap 0.93 eV further apart, on average, than r²SCAN does.", "Tauc's line is fitted to the cells' mean r²SCAN spectrum of independent electrons, raised by that much, where α is 30,000 to 200,000 cm⁻¹. α first reaches 10,000 cm⁻¹ at 4.15 eV and 100,000 cm⁻¹ at 5.00 eV.", "The cells' own indices are 2.065, 2.076, 2.023, 2.049, and those cells' mean density is 5.102 g/cm³."]}, "run_times": ["melt and quench on the learned potential PET-MAD-S 1.6 (with VASP's single points, to correct its pressure), 6 runs (97 to 104 atoms): 4,842 to 6,782 s each on 4 vCPUs (AMD EPYC).", "r²SCAN+rVV10 relaxation in VASP, 6 runs (97 to 104 atoms): 264 to 4,671 s each on 16 vCPUs (AMD EPYC, Intel Xeon).", "r²SCAN response to a field in VASP, 4 runs (97 to 104 atoms): 1,424 to 2,160 s each on 16 vCPUs (AMD EPYC, Intel Xeon).", "r²SCAN+rVV10 force constants in VASP, 4 runs (97 to 104 atoms): 690 to 1,166 s each on 16 vCPUs (AMD EPYC, Intel Xeon).", "r²SCAN+rVV10 elastic constants in VASP, 6 runs (97 to 104 atoms): 778 to 1,535 s each on 16 vCPUs (AMD EPYC, Intel Xeon).", "HSE06 levels in VASP, 4 runs (97 to 104 atoms): 163 to 283 s each on 16 vCPUs (AMD EPYC, Intel Xeon).", "r²SCAN optical spectrum in VASP, 4 runs (97 to 104 atoms): 782 to 1,055 s each on 16 vCPUs (AMD EPYC)."]}